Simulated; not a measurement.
{"formula": "Ca2Cu6P5", "space_group": "I4/mmm", "property": "orbital make-up of the electronic states", "method": {"name": "r²SCAN, with Löwdin's projections of the states", "program": "our DFT code", "known_error": "In our tests on 61 crystals, our DFT code and VASP agreed within 0.05 eV on a centre and 1 point on a share nine times in ten, but another choice of orbitals often changes a share by 10 to 60% of itself, and typically moves a centre by 0.1 eV, or by 0.3 for an early metal's d and 0.7 for a metal's p."}, "notes": ["Our DFT code projects the states on free atoms' orbitals, made orthogonal by Löwdin's method, and our own script averages over energy, so counts and shares are approximate.", "A shell's centre is the mean energy of the middle 80% of its filled states, over all its element's atoms, and its marks are the means around their 10% and 90% points. Its count includes its share of the bonds, so a formally empty shell has one too.", "Energies are from the Fermi level, and states are counted down to −12 eV, or −17 for P 3p. A shell may have gaps between its marks, so its centre is a mean and needn't be a level. Weight in a distant band can pull a mark far out, and the centre too.", "Densities of states are of both spins, and are converged to about 5%, except beside narrow peaks and in dips. Those at the Fermi level are averaged over about 0.1 eV, so beside a steep edge they take in its tail.", "The rest of the states lies in shells that aren't named, such as most elements' outer s, or in no orbital, as between the atoms. Most metals' empty p shells aren't projected on, so their neighbours' counts and shares take in part of that weight.", "The empty d shell of Ca is projected on for the shares, and not for the counts.", "The d shell of Ca is wide enough to take in part of the neighbours' states, so its weight at the Fermi level can be too high."], "values": {"filled_shells": {"Cu 3d": {"electrons_per_atom": 9.7, "centre_eV": -3.69, "lower_mark_eV": -5.2, "upper_mark_eV": -2.3}, "P 3p": {"electrons_per_atom": 4.3, "centre_eV": -4.69, "lower_mark_eV": -7.5, "upper_mark_eV": -1.2}}, "states_at_the_fermi_level_per_eV_per_atom": 0.17, "mean_states_per_eV_per_atom_in_ranges_from_the_fermi_level": {"−1.5 to 0 eV": 0.29, "−0.3 to 0 eV": 0.2, "0 to 0.3 eV": 0.15, "0 to 1.5 eV": 0.23}, "shares_at_the_fermi_level_percent": {"P 3p": 52, "Cu 3d": 26, "Ca 3d": 10, "the rest": 13}, "states_at_the_fermi_level_per_eV_per_atom_of_its_element": {"Ca 3d": 0.11, "Cu 3d": 0.095, "P 3p": 0.23}}, "structure": {"cell": {"a": 3.984, "c": 24.503}, "sites": [["Ca", "4e", 0, 0, 0.149], ["Cu", "4d", 0, 0.5, 0.25], ["Cu", "8g", 0, 0.5, 0.0536], ["P", "2a", 0, 0, 0], ["P", "4e", 0, 0, 0.3024], ["P", "4e", 0, 0, 0.3944]], "relaxed_in": "r²SCAN", "starting_structure": "a calculated one from the Materials Project"}, "ground_state": {"method": "r²SCAN", "program": "our DFT code", "energy_above_hull_meV_per_atom": 1, "magnetic_order": "none"}, "notes_on_the_results": {"notes": ["Within 1.5 eV of the Fermi level the density of states, per eV and atom and averaged over about 0.1 eV, is highest (0.41) at the lower end of that range. Within 1.5 eV of the Fermi level it is lowest (0.13) at +0.55 eV."]}, "run_times": {"this_property": ["Our DFT code, r²SCAN single point with density of states, 2 runs (13 atoms, 9×9×9 k-mesh, 17×17×17 k-mesh for the density of states): 31 to 39 s each on 16 vCPUs (AMD EPYC).", "Of these, the runs added for the analysis of the shells (methods run: r²SCAN) used 10 vCPU-minutes.", "Of these, the runs added for the analysis of the Fermi level (methods run: r²SCAN) used 8.3 vCPU-minutes.", "A calculation may also rest on runs that weren't added for it."]}}